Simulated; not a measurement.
{"material": "amorphous Si₁O₀.₈N₀.₈ on GaP", "family": "amorphous insulators on silicon, germanium and other cubic channels", "design": {"channel": "GaP", "host": "Si", "guest": null, "share": 0.5, "nitrogen": 0.5}, "what": "one periodic stack of amorphous Si₁O₀.₈N₀.₈ and GaP(001), with two interfaces", "formula": "Ga48N50O49P40Si56", "method": "A stack is periodic, with two abrupt interfaces on GaP(001), and has no native oxide, interlayer, hydrogen or fixed charge. Both of the channel's faces end in Ga. The insulator has just enough extra anions to take the electrons of the faces' cut bonds. The insulator was melted and quenched between the faces by the learned potential PET-MAD, with every mass set to 25 u, under restraints that keep the channel whole, its back bonds free of anions, the anions apart and the film unpolarised. Then r²SCAN relaxed it for up to about eight steps at one k-point, with the channel's inner planes held, and lined up the two sides by the potentials at their atoms. The insulator's edges are medians over 5 cells of the glass alone, which PET-MAD quenched and r²SCAN relaxed. They are from PBE0 with 1/ε∞ of exact exchange, in one snapshot of PET-MAD's zero-point and 300 K vibrations. The channel's edges are HSE06's at r²SCAN's lattice, with the valence edge raised as spin–orbit coupling raises r²SCAN's. The code is our DFT code, but for the channel's lattice and spin–orbit shift and the glass's ε∞, which are VASP's.", "check_against_measurements": {"summary": "This method failed its check, against internal photoemission from one group on 12 channels and photoemission from seven groups on silicon. Between channels, a change in the insulator's conduction edge over the channel's valence edge was 0.68 eV off (root mean square), where 0.5 was allowed and predicting no change gives 0.70. A change of insulator was 0.69 eV off for electrons, against 0.64, and 0.87 for holes, against 0.92. Without silica, both were about twice as far off as predicting no change. Against internal photoemission, the conduction edges of insulators other than silica lay 0.5 eV too low on silicon, on average, and 0.5 eV too high on germanium. Barriers for holes were 0.7 eV too high on average, and Al₂O₃'s and HfO₂'s on silicon 0.9 to 2.3 eV too high. Nine of the alloy channels weren't compared, SiGe among them. The channel's gap, which the barrier for electrons subtracts, is unchecked, as are the density, the permittivity and the bonds.", "properties": {}}, "caveats": ["The potential feels no long-range field, and it sets where the ions near the interface end up, and so the interface's dipole. Melting eight pairs again in r²SCAN moved their mean barriers by up to 0.7 eV, and the standard errors leave that out.", "A stack has a gap if r²SCAN gives it over 0.3 eV at its one k-point. The others are averaged in, and the mean is unsound if they are the majority.", "By our own rule, a cell is partly crystallised if its cations' strongest Bragg peak is over half a perfect crystal's. Glassy ones have 0.15 to 0.4 of it, and some lie between.", "The hybrid's gaps of these glasses can miss those of real films by about 2 eV either way. Silica's is 9.9 eV against a measured 8.9 (Afanas'ev and Stesmans, 2000)."], "this_stack": {"electron_barrier_ev": null, "hole_barrier_ev": null, "r2scan_gap_at_one_k_point_ev": 0.155}, "mean_of_all_stacks": {"electron_barrier_ev": null, "hole_barrier_ev": null, "percent_with_a_gap": 30.0}, "partly_crystallised": false, "strongest_bragg_peak_of_the_cations": 0.206, "mean_atom_of_the_channel_faces": {"bonds_to_insulator_anions": 1.438, "bonds_to_insulator_cations": 0.125, "bonds_along_the_face": 0.25, "share_with_under_four_bonds": 0.438}, "largest_force_left_ev_angstrom": 0.07, "quench_ps": 13.8, "structure_from_learned_potential": {"lattice_angstrom": [[10.9, 0.0, 0.0], [0.0, 10.9, 0.0], [0.0, 0.0, 33.049]], "sites_fractional": [["Ga", 0.0373, 0.9906, 0.4164], ["Ga", 0.2264, 0.2449, 0.4065], ["Ga", 0.0376, 0.5803, 0.4333], ["Ga", 0.2448, 0.7057, 0.4208], ["Ga", 0.4992, 0.051, 0.4222], ["Ga", 0.7706, 0.2667, 0.3948], ["Ga", 0.5552, 0.5081, 0.419], ["Ga", 0.7247, 0.734, 0.3969], ["P", 0.1127, 0.3944, 0.3755], ["P", 0.3844, 0.1436, 0.3704], ["P", 0.147, 0.8609, 0.374], ["P", 0.3857, 0.6079, 0.3762], ["P", 0.6324, 0.389, 0.3632], ["P", 0.8861, 0.1044, 0.3721], ["P", 0.6124, 0.8974, 0.3743], ["P", 0.8913, 0.6299, 0.3739], ["Ga", 0.0048, 0.2533, 0.3322], ["Ga", 0.2576, 0.0006, 0.3321], ["Ga", 0.0091, 0.7554, 0.3308], ["Ga", 0.2516, 0.4971, 0.3324], ["Ga", 0.5045, 0.2569, 0.3269], ["Ga", 0.7492, 0.9987, 0.3299], ["Ga", 0.4934, 0.7501, 0.333], ["Ga", 0.7659, 0.5124, 0.3275], ["P", 0.125, 0.125, 0.2886], ["P", 0.375, 0.375, 0.2886], ["P", 0.125, 0.625, 0.2886], ["P", 0.375, 0.875, 0.2886], ["P", 0.625, 0.125, 0.2886], ["P", 0.875, 0.375, 0.2886], ["P", 0.625, 0.625, 0.2886], ["P", 0.875, 0.875, 0.2886], ["Ga", 0.0, 0.0, 0.2474], ["Ga", 0.25, 0.25, 0.2474], ["Ga", 0.0, 0.5, 0.2474], ["Ga", 0.25, 0.75, 0.2474], ["Ga", 0.5, 0.0, 0.2474], ["Ga", 0.75, 0.25, 0.2474], ["Ga", 0.5, 0.5, 0.2474], ["Ga", 0.75, 0.75, 0.2474], ["P", 0.125, 0.375, 0.2061], ["P", 0.375, 0.125, 0.2061], ["P", 0.125, 0.875, 0.2061], ["P", 0.375, 0.625, 0.2061], ["P", 0.625, 0.375, 0.2061], ["P", 0.875, 0.125, 0.2061], ["P", 0.625, 0.875, 0.2061], ["P", 0.875, 0.625, 0.2061], ["Ga", 0.0, 0.25, 0.1649], ["Ga", 0.25, 0.0, 0.1649], ["Ga", 0.0, 0.75, 0.1649], ["Ga", 0.25, 0.5, 0.1649], ["Ga", 0.5, 0.25, 0.1649], ["Ga", 0.75, 0.0, 0.1649], ["Ga", 0.5, 0.75, 0.1649], ["Ga", 0.75, 0.5, 0.1649], ["P", 0.125, 0.125, 0.1237], ["P", 0.375, 0.375, 0.1237], ["P", 0.125, 0.625, 0.1237], ["P", 0.375, 0.875, 0.1237], ["P", 0.625, 0.125, 0.1237], ["P", 0.875, 0.375, 0.1237], ["P", 0.625, 0.625, 0.1237], ["P", 0.875, 0.875, 0.1237], ["Ga", 0.0047, 0.9948, 0.0837], ["Ga", 0.252, 0.2494, 0.0827], ["Ga", 0.0083, 0.4928, 0.082], ["Ga", 0.2548, 0.7422, 0.0829], ["Ga", 0.5078, 0.9957, 0.0839], ["Ga", 0.7555, 0.2441, 0.0814], ["Ga", 0.4954, 0.5045, 0.0832], ["Ga", 0.7463, 0.7485, 0.0816], ["P", 0.1425, 0.3772, 0.0376], ["P", 0.3707, 0.1098, 0.0445], ["P", 0.1364, 0.873, 0.0424], ["P", 0.3797, 0.6295, 0.038], ["P", 0.6207, 0.3757, 0.0455], ["P", 0.8849, 0.1111, 0.0404], ["P", 0.624, 0.8751, 0.0385], ["P", 0.8652, 0.6019, 0.0417], ["Ga", 0.9966, 0.2552, 0.0029], ["Ga", 0.2879, 0.9627, 0.9978], ["Ga", 0.9873, 0.7507, 0.0185], ["Ga", 0.2956, 0.4812, 0.9933], ["Ga", 0.5049, 0.2332, 0.0126], ["Ga", 0.7765, 0.9733, 0.999], ["Ga", 0.4548, 0.8017, 0.9973], ["Ga", 0.7542, 0.4606, 0.9956], ["N", 0.786, 0.3337, 0.8675], ["Si", 0.8813, 0.5713, 0.6125], ["Si", 0.2373, 0.5107, 0.556], ["O", 0.199, 0.1204, 0.5136], ["Si", 0.9763, 0.0338, 0.6608], ["Si", 0.3007, 0.4912, 0.904], ["Si", 0.8456, 0.8413, 0.9341], ["N", 0.3965, 0.1271, 0.8922], ["Si", 0.0786, 0.9074, 0.8884], ["Si", 0.632, 0.2712, 0.4827], ["O", 0.7969, 0.998, 0.4852], ["O", 0.9199, 0.4527, 0.9329], ["N", 0.7582, 0.7216, 0.9138], ["O", 0.8506, 0.3319, 0.0006], ["N", 0.6455, 0.646, 0.438], ["O", 0.0413, 0.2904, 0.4872], ["N", 0.6297, 0.8905, 0.6771], ["N", 0.5612, 0.0033, 0.7914], ["O", 0.4765, 0.9817, 0.9382], ["Si", 0.1218, 0.3387, 0.7618], ["N", 0.507, 0.985, 0.6131], ["N", 0.37, 0.9927, 0.457], ["Si", 0.1793, 0.267, 0.5029], ["Si", 0.6456, 0.647, 0.9371], ["N", 0.9992, 0.548, 0.6387], ["Si", 0.8053, 0.2721, 0.8185], ["Si", 0.5141, 0.9094, 0.5671], ["O", 0.6153, 0.8137, 0.822], ["N", 0.2683, 0.3598, 0.744], ["Si", 0.3344, 0.9985, 0.9151], ["O", 0.7938, 0.7636, 0.494], ["N", 0.8046, 0.4316, 0.7033], ["Si", 0.5277, 0.1584, 0.7934], ["O", 0.9374, 0.2014, 0.8279], ["O", 0.3128, 0.3712, 0.8743], ["N", 0.3922, 0.4568, 0.9467], ["N", 0.6519, 0.222, 0.82], ["O", 0.5483, 0.4967, 0.5835], ["N", 0.3983, 0.8967, 0.5358], ["Si", 0.1078, 0.8674, 0.737], ["N", 0.6629, 0.4014, 0.6998], ["Si", 0.5614, 0.2831, 0.7009], ["O", 0.6337, 0.9786, 0.5434], ["Si", 0.8876, 0.8827, 0.4934], ["O", 0.5841, 0.8702, 0.4757], ["N", 0.2407, 0.8812, 0.8943], ["O", 0.8819, 0.3389, 0.4272], ["N", 0.6017, 0.1232, 0.4683], ["N", 0.4064, 0.7755, 0.6677], ["O", 0.4098, 0.493, 0.4713], ["O", 0.2358, 0.9451, 0.6438], ["Si", 0.699, 0.9182, 0.7974], ["O", 0.1676, 0.48, 0.9327], ["O", 0.5151, 0.2467, 0.5952], ["Si", 0.3775, 0.7325, 0.7186], ["O", 0.8139, 0.3607, 0.7807], ["N", 0.8876, 0.1409, 0.5637], ["O", 0.3981, 0.2009, 0.8185], ["Si", 0.2293, 0.0907, 0.6563], ["N", 0.0519, 0.9736, 0.702], ["N", 0.9635, 0.8048, 0.9013], ["N", 0.0298, 0.4522, 0.7471], ["O", 0.9469, 0.3845, 0.5524], ["N", 0.5291, 0.325, 0.5189], ["O", 0.0544, 0.9421, 0.841], ["Si", 0.412, 0.6259, 0.4974], ["Si", 0.3545, 0.2436, 0.7239], ["N", 0.9387, 0.513, 0.4824], ["N", 0.8309, 0.0737, 0.6692], ["Si", 0.5321, 0.3904, 0.938], ["O", 0.5499, 0.3595, 0.8897], ["O", 0.033, 0.0214, 0.9169], ["O", 0.7481, 0.5684, 0.6333], ["Si", 0.3245, 0.4592, 0.7077], ["Si", 0.5199, 0.8459, 0.6406], ["N", 0.3636, 0.8202, 0.8228], ["N", 0.2669, 0.1231, 0.7059], ["N", 0.2621, 0.3754, 0.5291], ["Si", 0.9158, 0.3618, 0.4727], ["O", 0.9691, 0.9522, 0.6162], ["Si", 0.8418, 0.2773, 0.5521], ["Si", 0.3219, 0.2256, 0.8609], ["Si", 0.1322, 0.085, 0.7321], ["Si", 0.4028, 0.8739, 0.4875], ["O", 0.8381, 0.5949, 0.7631], ["N", 0.5356, 0.2415, 0.9587], ["N", 0.3598, 0.6023, 0.5457], ["O", 0.3882, 0.5842, 0.7249], ["O", 0.1694, 0.9772, 0.7653], ["N", 0.1486, 0.1092, 0.4328], ["Si", 0.5211, 0.1223, 0.9232], ["N", 0.8551, 0.7816, 0.8258], ["N", 0.5422, 0.7657, 0.5938], ["Si", 0.6535, 0.7231, 0.4819], ["Si", 0.1505, 0.5629, 0.6393], ["O", 0.8901, 0.8306, 0.9828], ["N", 0.5605, 0.6551, 0.5162], ["O", 0.6453, 0.139, 0.8973], ["Si", 0.8796, 0.4554, 0.7492], ["Si", 0.9467, 0.9024, 0.8106], ["N", 0.0587, 0.2028, 0.7508], ["O", 0.9878, 0.8822, 0.4583], ["Si", 0.8563, 0.7343, 0.7745], ["N", 0.3044, 0.2595, 0.4649], ["N", 0.9936, 0.8154, 0.7684], ["Si", 0.6491, 0.2639, 0.8699], ["N", 0.0672, 0.2502, 0.9506], ["Si", 0.9683, 0.5246, 0.5333], ["O", 0.8268, 0.9992, 0.8057], ["Si", 0.1314, 0.1315, 0.9253], ["Si", 0.7129, 0.5371, 0.6808], ["Si", 0.3108, 0.7637, 0.8642], ["O", 0.7683, 0.9662, 0.9435], ["N", 0.4217, 0.3458, 0.6878], ["N", 0.2443, 0.0595, 0.9525], ["N", 0.3111, 0.628, 0.8841], ["O", 0.0869, 0.1337, 0.6469], ["Si", 0.0532, 0.386, 0.9277], ["O", 0.722, 0.3359, 0.5732], ["Si", 0.2523, 0.8093, 0.662], ["Si", 0.6522, 0.9991, 0.4951], ["N", 0.5796, 0.1529, 0.6685], ["Si", 0.8687, 0.7071, 0.8707], ["O", 0.1079, 0.5699, 0.5396], ["O", 0.3346, 0.1568, 0.6299], ["O", 0.2224, 0.4882, 0.6032], ["O", 0.2166, 0.5078, 0.6786], ["Si", 0.0668, 0.2544, 0.8444], ["N", 0.4916, 0.7973, 0.7469], ["O", 0.6574, 0.6596, 0.7002], ["N", 0.7419, 0.8293, 0.7548], ["Si", 0.26, 0.095, 0.4676], ["O", 0.0237, 0.3644, 0.8783], ["N", 0.651, 0.4967, 0.9494], ["N", 0.5006, 0.2171, 0.7457], ["O", 0.5396, 0.7264, 0.9552], ["Si", 0.6321, 0.7957, 0.7205], ["N", 0.891, 0.5661, 0.8583], ["O", 0.9429, 0.8997, 0.5394], ["Si", 0.482, 0.1367, 0.6267], ["Si", 0.5079, 0.6343, 0.5663], ["O", 0.1454, 0.3284, 0.8121], ["N", 0.3523, 0.7379, 0.4678], ["Si", 0.4868, 0.8551, 0.7972], ["O", 0.8756, 0.6011, 0.5643], ["O", 0.6222, 0.3619, 0.4454], ["Si", 0.3879, 0.361, 0.4963], ["Si", 0.5742, 0.3549, 0.5691], ["O", 0.7915, 0.2917, 0.5004], ["N", 0.1702, 0.1756, 0.8741], ["Si", 0.8807, 0.4427, 0.8835], ["Si", 0.9328, 0.0056, 0.5732], ["O", 0.182, 0.71, 0.6342], ["Si", 0.6889, 0.0376, 0.671], ["N", 0.2242, 0.7845, 0.714]]}, "structure_after_r2scan": {"lattice_angstrom": [[10.9, 0.0, 0.0], [0.0, 10.9, 0.0], [0.0, 0.0, 33.049]], "sites_fractional": [["Ga", 0.0248, 0.994, 0.4154], ["Ga", 0.2141, 0.2492, 0.4059], ["Ga", 0.0227, 0.5845, 0.4325], ["Ga", 0.2318, 0.7084, 0.4198], ["Ga", 0.4836, 0.0587, 0.4223], ["Ga", 0.765, 0.2641, 0.3931], ["Ga", 0.5443, 0.5127, 0.4162], ["Ga", 0.7168, 0.7389, 0.3979], ["P", 0.1048, 0.3983, 0.3744], ["P", 0.3752, 0.1491, 0.3697], ["P", 0.1401, 0.8633, 0.374], ["P", 0.3776, 0.6096, 0.3759], ["P", 0.6289, 0.3899, 0.3624], ["P", 0.8812, 0.1049, 0.3708], ["P", 0.6057, 0.9012, 0.3742], ["P", 0.8826, 0.6342, 0.3739], ["Ga", 0.0029, 0.2533, 0.3317], ["Ga", 0.2548, 1.0, 0.3322], ["Ga", 0.0062, 0.7548, 0.3307], ["Ga", 0.2488, 0.4961, 0.3318], ["Ga", 0.5031, 0.2561, 0.3268], ["Ga", 0.7455, 0.9964, 0.3294], ["Ga", 0.4915, 0.7494, 0.3332], ["Ga", 0.7645, 0.512, 0.3275], ["P", 0.125, 0.125, 0.2886], ["P", 0.375, 0.375, 0.2886], ["P", 0.125, 0.625, 0.2886], ["P", 0.375, 0.875, 0.2886], ["P", 0.625, 0.125, 0.2886], ["P", 0.875, 0.375, 0.2886], ["P", 0.625, 0.625, 0.2886], ["P", 0.875, 0.875, 0.2886], ["Ga", 0.0, 0.0, 0.2474], ["Ga", 0.25, 0.25, 0.2474], ["Ga", 0.0, 0.5, 0.2474], ["Ga", 0.25, 0.75, 0.2474], ["Ga", 0.5, 0.0, 0.2474], ["Ga", 0.75, 0.25, 0.2474], ["Ga", 0.5, 0.5, 0.2474], ["Ga", 0.75, 0.75, 0.2474], ["P", 0.125, 0.375, 0.2061], ["P", 0.375, 0.125, 0.2061], ["P", 0.125, 0.875, 0.2061], ["P", 0.375, 0.625, 0.2061], ["P", 0.625, 0.375, 0.2061], ["P", 0.875, 0.125, 0.2061], ["P", 0.625, 0.875, 0.2061], ["P", 0.875, 0.625, 0.2061], ["Ga", 0.0, 0.25, 0.1649], ["Ga", 0.25, 0.0, 0.1649], ["Ga", 0.0, 0.75, 0.1649], ["Ga", 0.25, 0.5, 0.1649], ["Ga", 0.5, 0.25, 0.1649], ["Ga", 0.75, 0.0, 0.1649], ["Ga", 0.5, 0.75, 0.1649], ["Ga", 0.75, 0.5, 0.1649], ["P", 0.125, 0.125, 0.1237], ["P", 0.375, 0.375, 0.1237], ["P", 0.125, 0.625, 0.1237], ["P", 0.375, 0.875, 0.1237], ["P", 0.625, 0.125, 0.1237], ["P", 0.875, 0.375, 0.1237], ["P", 0.625, 0.625, 0.1237], ["P", 0.875, 0.875, 0.1237], ["Ga", 0.0014, 0.9971, 0.0833], ["Ga", 0.2488, 0.2523, 0.0824], ["Ga", 0.0042, 0.4963, 0.0815], ["Ga", 0.2512, 0.7455, 0.0825], ["Ga", 0.5046, 0.9976, 0.0837], ["Ga", 0.7528, 0.2466, 0.0813], ["Ga", 0.493, 0.5067, 0.0828], ["Ga", 0.7446, 0.75, 0.0809], ["P", 0.1361, 0.3799, 0.037], ["P", 0.3668, 0.1124, 0.0442], ["P", 0.1308, 0.8762, 0.0414], ["P", 0.3767, 0.6339, 0.0377], ["P", 0.6189, 0.3793, 0.0449], ["P", 0.8811, 0.1147, 0.0401], ["P", 0.6186, 0.876, 0.038], ["P", 0.8604, 0.6037, 0.0398], ["Ga", 0.9859, 0.2626, 0.0018], ["Ga", 0.2761, 0.9741, 0.9966], ["Ga", 0.9815, 0.7542, 0.0158], ["Ga", 0.2847, 0.4899, 0.9934], ["Ga", 0.4991, 0.2394, 0.0123], ["Ga", 0.7687, 0.9792, 0.9992], ["Ga", 0.4438, 0.8095, 0.9964], ["Ga", 0.747, 0.4639, 0.9928], ["N", 0.7667, 0.3442, 0.8675], ["Si", 0.8606, 0.5879, 0.6099], ["Si", 0.2153, 0.5195, 0.5553], ["O", 0.1788, 0.1255, 0.5127], ["Si", 0.9509, 0.0486, 0.6588], ["Si", 0.2832, 0.505, 0.9034], ["Si", 0.8305, 0.8504, 0.9336], ["N", 0.3765, 0.1407, 0.8908], ["Si", 0.0587, 0.9212, 0.887], ["Si", 0.6097, 0.2806, 0.4818], ["O", 0.7757, 0.0039, 0.4827], ["O", 0.9027, 0.468, 0.9324], ["N", 0.7419, 0.732, 0.9131], ["O", 0.8363, 0.3295, 0.9963], ["N", 0.6299, 0.6513, 0.437], ["O", 0.0198, 0.2936, 0.4873], ["N", 0.6048, 0.9037, 0.6755], ["N", 0.5371, 0.0202, 0.7892], ["O", 0.4572, 0.9928, 0.9358], ["Si", 0.0966, 0.3548, 0.7601], ["N", 0.4824, 0.997, 0.6114], ["N", 0.3527, 0.9997, 0.4557], ["Si", 0.1585, 0.2727, 0.5027], ["Si", 0.6294, 0.656, 0.9362], ["N", 0.9747, 0.5611, 0.6373], ["Si", 0.7841, 0.2853, 0.8186], ["Si", 0.492, 0.9189, 0.5658], ["O", 0.592, 0.8305, 0.8199], ["N", 0.2425, 0.3771, 0.7424], ["Si", 0.3152, 0.011, 0.9136], ["O", 0.7736, 0.7709, 0.4925], ["N", 0.7637, 0.4558, 0.7053], ["Si", 0.5053, 0.1749, 0.7922], ["O", 0.9175, 0.2156, 0.8262], ["O", 0.2928, 0.3863, 0.8728], ["N", 0.3754, 0.4685, 0.9455], ["N", 0.6301, 0.2379, 0.8188], ["O", 0.5268, 0.5069, 0.5831], ["N", 0.3782, 0.9053, 0.5342], ["Si", 0.0824, 0.8853, 0.7357], ["N", 0.6453, 0.4112, 0.6924], ["Si", 0.5336, 0.2946, 0.6988], ["O", 0.6147, 0.984, 0.5425], ["Si", 0.8671, 0.89, 0.4915], ["O", 0.5635, 0.8769, 0.4744], ["N", 0.2206, 0.895, 0.8925], ["O", 0.8667, 0.3431, 0.4265], ["N", 0.5823, 0.1313, 0.468], ["N", 0.38, 0.79, 0.6663], ["O", 0.3833, 0.5004, 0.4711], ["O", 0.2111, 0.96, 0.6426], ["Si", 0.6735, 0.9356, 0.7952], ["O", 0.1493, 0.4952, 0.9309], ["O", 0.4911, 0.2585, 0.594], ["Si", 0.3513, 0.7492, 0.7175], ["O", 0.7934, 0.377, 0.7811], ["N", 0.8663, 0.1509, 0.5611], ["O", 0.3758, 0.2177, 0.8168], ["Si", 0.2031, 0.1059, 0.6544], ["N", 0.0274, 0.992, 0.7004], ["N", 0.9453, 0.8171, 0.8994], ["N", 0.0014, 0.4596, 0.7403], ["O", 0.9239, 0.3957, 0.5511], ["N", 0.5083, 0.3353, 0.5181], ["O", 0.0316, 0.957, 0.8397], ["Si", 0.3913, 0.6323, 0.4965], ["Si", 0.3291, 0.2614, 0.7228], ["N", 0.9221, 0.5196, 0.4805], ["N", 0.8047, 0.0873, 0.6668], ["Si", 0.515, 0.4011, 0.9374], ["O", 0.5297, 0.3712, 0.8889], ["O", 0.015, 0.036, 0.9152], ["O", 0.7265, 0.5879, 0.631], ["Si", 0.2995, 0.4767, 0.7065], ["Si", 0.4944, 0.8584, 0.6393], ["N", 0.3396, 0.8337, 0.8211], ["N", 0.2394, 0.1437, 0.7039], ["N", 0.2392, 0.3831, 0.5286], ["Si", 0.897, 0.3679, 0.4721], ["O", 0.9439, 0.9639, 0.615], ["Si", 0.8196, 0.2879, 0.551], ["Si", 0.3025, 0.2404, 0.8601], ["Si", 0.1067, 0.1025, 0.73], ["Si", 0.3855, 0.8808, 0.4861], ["O", 0.8209, 0.6122, 0.7596], ["N", 0.5168, 0.2518, 0.9577], ["N", 0.3387, 0.6099, 0.5449], ["O", 0.363, 0.6008, 0.7239], ["O", 0.1448, 0.9969, 0.7634], ["N", 0.133, 0.1149, 0.4314], ["Si", 0.5015, 0.134, 0.9218], ["N", 0.8345, 0.7926, 0.8245], ["N", 0.5189, 0.7766, 0.5929], ["Si", 0.6332, 0.729, 0.4809], ["Si", 0.1262, 0.5776, 0.638], ["O", 0.8795, 0.8361, 0.9816], ["N", 0.5396, 0.6624, 0.5153], ["O", 0.6255, 0.1496, 0.8957], ["Si", 0.8532, 0.4702, 0.7491], ["Si", 0.9224, 0.9166, 0.8101], ["N", 0.0298, 0.2201, 0.7488], ["O", 0.967, 0.8865, 0.4562], ["Si", 0.8334, 0.7515, 0.7732], ["N", 0.2848, 0.2658, 0.4647], ["N", 0.969, 0.8333, 0.7668], ["Si", 0.6291, 0.2763, 0.8694], ["N", 0.0535, 0.2644, 0.949], ["Si", 0.9482, 0.5339, 0.5314], ["O", 0.8022, 0.0125, 0.8047], ["Si", 0.1144, 0.145, 0.9238], ["Si", 0.6834, 0.5583, 0.6769], ["Si", 0.292, 0.7772, 0.8633], ["O", 0.7542, 0.9753, 0.9438], ["N", 0.3974, 0.3637, 0.6864], ["N", 0.2264, 0.071, 0.9513], ["N", 0.2945, 0.642, 0.8833], ["O", 0.061, 0.1482, 0.6442], ["Si", 0.0362, 0.4003, 0.9268], ["O", 0.6996, 0.3453, 0.5721], ["Si", 0.2264, 0.8238, 0.6606], ["Si", 0.6323, 0.0061, 0.4943], ["N", 0.5535, 0.1662, 0.6667], ["Si", 0.8485, 0.718, 0.8697], ["O", 0.0872, 0.5795, 0.5382], ["O", 0.3089, 0.1703, 0.6278], ["O", 0.1983, 0.5002, 0.6027], ["O", 0.1917, 0.5246, 0.6776], ["Si", 0.0457, 0.2699, 0.8435], ["N", 0.4658, 0.8144, 0.7454], ["O", 0.6218, 0.6731, 0.6978], ["N", 0.7173, 0.8428, 0.7528], ["Si", 0.2423, 0.1013, 0.4671], ["O", 0.0035, 0.3789, 0.8773], ["N", 0.6358, 0.5053, 0.9489], ["N", 0.4771, 0.2356, 0.7443], ["O", 0.5212, 0.7343, 0.9531], ["Si", 0.6048, 0.8117, 0.7193], ["N", 0.8666, 0.5767, 0.8566], ["O", 0.9218, 0.9099, 0.5375], ["Si", 0.4558, 0.1483, 0.6248], ["Si", 0.4857, 0.644, 0.5653], ["O", 0.1151, 0.3494, 0.8098], ["N", 0.3354, 0.7446, 0.4664], ["Si", 0.4628, 0.8711, 0.7959], ["O", 0.8544, 0.6137, 0.5617], ["O", 0.5952, 0.3691, 0.4443], ["Si", 0.3658, 0.3695, 0.4961], ["Si", 0.5521, 0.3656, 0.568], ["O", 0.7698, 0.3031, 0.4992], ["N", 0.1509, 0.1905, 0.8719], ["Si", 0.86, 0.4558, 0.8833], ["Si", 0.9104, 0.0157, 0.5714], ["O", 0.1561, 0.7248, 0.6326], ["Si", 0.6631, 0.0505, 0.669], ["N", 0.1983, 0.8017, 0.7127]]}, "definitions": "The barrier for holes is the channel's valence edge less the insulator's, and that for electrons is the insulator's conduction edge less the channel's. By our own rule, the glass's valence edge passes over one filled level for every 20 anions, which in oxides usually puts it 0.2 to 0.7 eV under the highest, and with nitrogen can put it further. Its conduction edge passes over up to as many empty levels that are spread over fewer than ten atoms.", "notes_on_the_results": {"why_null": "Most of this design's stacks have no gap, so charge can cross their interfaces and pin the line-up. The mean barriers are left null, as are those of each stack with no gap."}, "run_times": ["r²SCAN and HSE06 on the channel's crystal in our DFT code (8 atoms): 15 s on 16 vCPUs (AMD EPYC).", "melt, quench and vibrations of the glass with PET-MAD, 6 runs (125 atoms): 1,807 to 3,124 s each on 4 vCPUs (AMD EPYC).", "r²SCAN relaxation of the glass in our DFT code, 5 runs (125 atoms): 89 to 434 s each on 16 vCPUs (AMD EPYC).", "levels of the glass in our DFT code, once with HSE06 and twice with dielectric-dependent PBE0, 5 runs (125 atoms): 281 to 481 s each on 16 vCPUs (AMD EPYC, Intel Xeon).", "r²SCAN relaxation of the glass in our DFT code, with no result: 279 s on 16 vCPUs (AMD EPYC).", "melt and quench of the insulator on the channel with PET-MAD, 10 runs (243 atoms): 512 to 3,422 s each on 16 vCPUs (AMD EPYC, Intel Xeon).", "r²SCAN relaxation of the stack in our DFT code, 10 runs (243 atoms): 163 to 437 s each on 16 vCPUs (AMD EPYC, Intel Xeon)."]}